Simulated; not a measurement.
{"material": "amorphous Sn₈₀Ga₂₀ oxide", "family": "amorphous oxide semiconductors", "design": {"base": "Sn", "second": "Ga", "second_percent": 20, "third": null, "third_percent": 0, "fourth": null, "fourth_percent": 0}, "nominal_atomic_percent": {"Ga": 6.9, "O": 65.52, "Sn": 27.59}, "method": "The learned potential PET-MAD-S 1.6 cooled 6 melts of about 100 atoms (starting temperature 3200 to 3500 K) at 71 to 76 K/ps, with its pressure corrected to DFT's, to 45% of their starting temperature, and then to 300 K in a few ps. r²SCAN+rVV10 then relaxed each glass's atoms and volume at 0 K. Springs kept the hot anions from pairing. So fast a quench leaves more disorder than a real glass has, and the composition may really crystallise or unmix. VASP then calculated the cells in r²SCAN+rVV10 at one k-point, without spin. A cell counts as relaxed if no force is over 0.15 eV/Å. A learned potential proposes how the ions follow a strain or a field, and directions in which it slides are pinned. That can leave one cell's modulus a fifth too high. The moduli are Voigt's averages, an upper bound. Neighbours are counted within 1.32 times the cation's usual distance to its three nearest anions, and their means are over the cations. The mean bond length averages each kind of bond's median. The formation energy is from the elements' crystals and molecules, whose runs had their own cutoff and k-meshes, with no correction. The electrons' responses are plain r²SCAN's. ε∞ is from our DFT code, by perturbation theory on a 3×3×3 mesh, with the cells as VASP had relaxed them. The ions' part of κ is VASP's, with Born charges from a finite field at one k-point. The spectrum is VASP's, of independent electrons on a 3×3×3 mesh, with the empty bands raised by HSE06's shift. Tauc's line is fitted where α is 30,000 to 200,000 per cm, and no gap is given where it ends well below the cells' lowest transitions. The index is at 633 nm, from our DFT code's ε∞, with that spectrum's dispersion.", "check_against_measurements": {"summary": "Against measurements on dense films and bulk glasses of oxides and oxynitrides, this method's mean error, and its root-mean-square error in a change, were: density 1% low and 5% (45 cases); Young's modulus 18% low and 21% (29 cases); index 1% high and 3% (34 cases); dielectric constant κ 3% low and 37% (76 cases); Tauc gap 13% low and 23% (31 cases, and 1 with no value). Over amorphous materials of all sorts, they were 1% high and 2% for 50 bond lengths, and 1% high and 13% for 53 coordination numbers. No formation energy or thermal conductivity was compared. Those cases had ε∞ from VASP's finite field at one k-point, so the index and κ with our DFT code's ε∞ haven't been compared with measurements.", "properties": {"density": {"bar": "met", "least_change_taken_as_resolved": "12%"}, "Young's modulus": {"bar": "missed, with an error in a change of 21% (23% among films), against a bar of 11% and 64% for predicting no change", "least_change_taken_as_resolved": "26%"}, "refractive index": {"bar": "missed, with an error in a change of 4.1% among films, against a bar of 3.5% and 19% for predicting no change", "least_change_taken_as_resolved": "7%"}, "dielectric constant κ": {"bar": "missed, with an error in a change of 37% (45% among films), against a bar of 15% and 90% for predicting no change", "least_change_taken_as_resolved": "57%"}, "mean bond length": {"bar": "missed, with an error in a change of 2.7% among films, against a bar of 2% and 22% for predicting no change", "least_change_taken_as_resolved": "4%"}, "mean coordination number": {"bar": "missed, with an error in a change of 13% (15% among films), against a bar of 10% and 69% for predicting no change", "least_change_taken_as_resolved": "17%"}}}, "density_g_per_cm3": {"mean": 6.394, "standard_error": 0.045, "cells": 6}, "youngs_modulus_gpa": {"mean": 124.839, "standard_error": 5.313, "cells": 6}, "refractive_index": {"mean": 2.109, "standard_error": 0.007, "cells": 4}, "static_dielectric_constant": {"mean": 14.389, "standard_error": 0.201, "cells": 4}, "mean_coordination": {"mean": 5.769, "standard_error": 0.019, "cells": 6}, "mean_bond_length_angstrom": {"mean": 2.045, "standard_error": 0.002, "cells": 6}, "formation_energy_ev_per_atom": {"mean": -1.776, "standard_error": 0.005, "cells": 6}, "reuss_lower_bound_on_youngs_modulus_gpa": 98.827, "neighbours": {"Ga": {"O": {"number": 5.095, "median_distance_angstrom": 1.934}}, "O": {"Ga": {"number": 0.542, "median_distance_angstrom": 1.934}, "Sn": {"number": 2.496, "median_distance_angstrom": 2.068}}, "Sn": {"O": {"number": 5.94, "median_distance_angstrom": 2.068}}}, "notes_on_the_results": {"remarks": ["HSE06's highest filled and lowest empty levels at Γ, which may be a defect's, lie 2.37, 2.14, 2.10, 2.47 eV apart in the cells. It puts the six levels on each side of the gap 1.13 eV further apart, on average, than r²SCAN does.", "No Tauc gap is given, since the fitted line ends below the cells' lowest transitions.", "The cells' own indices are 2.124, 2.103, 2.094, 2.115, and those cells' mean density is 6.356 g/cm³."]}, "run_times": ["melt and quench on the learned potential PET-MAD-S 1.6, 5 runs (96 to 104 atoms): 9,675 to 10,191 s each on 4 vCPUs (AMD EPYC).", "melt and quench on the learned potential PET-MAD-S 1.6 (104 atoms): 4,251 s on 16 vCPUs (AMD EPYC).", "r²SCAN response to a field in our DFT code, 4 runs (96 to 104 atoms): 28 to 35 s each on one H100."]}